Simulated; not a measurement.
{"formula": "Sr7CaCoFe7O24", "space_group": "R3m", "property": "orbital make-up of the electronic states", "method": {"name": "r²SCAN+U (U = 2.3 eV on Co and 2.5 eV on Fe), with Löwdin's projections of the states", "program": "our DFT code", "known_error": "In our tests on eleven compounds of Cr to Ni, VASP's U, which acts on other orbitals than our DFT code's, gave the d states 1 to 9 points more of the valence edge, in one made the lowest empty state another band's, and moved the d states' centre up by up to 0.4 eV and the anion's p down by up to 0.6 in the five where those were compared, while another choice of orbitals often changes a share by 10 to 60% of itself."}, "notes": ["Our DFT code projects the states on free atoms' orbitals, made orthogonal by Löwdin's method, and our own script averages over energy, so counts and shares are approximate.", "A shell's centre is the mean energy of the middle 80% of its filled states, over all its element's atoms, and its marks are the means around their 10% and 90% points. Its count includes its share of the bonds, so a formally empty shell has one too.", "What a shell has below the lowest energy that is counted, as in the 2s bands of N, O and F, is left out, so its count can be short.", "Energies are from the Fermi level, and states are counted down to −12 eV. A shell may have gaps between its marks, so its centre is a mean and needn't be a level. Weight in a distant band can pull a mark far out, and the centre too.", "The U lowers the filled states of the shell that it acts on and raises the empty ones, so these figures depend on its size.", "Densities of states are of both spins, and are converged to about 5%, except beside narrow peaks and in dips. Those at the Fermi level are averaged over about 0.1 eV, so beside a steep edge they take in its tail.", "The rest of the states lies in shells that aren't named, such as most elements' outer s, or in no orbital, as between the atoms. Most metals' empty p shells aren't projected on, so their neighbours' counts and shares take in part of that weight.", "The empty d shells of Sr and Ca are projected on for the shares, and not for the counts.", "The d shells of Sr and Ca are wide enough to take in part of the neighbours' states, so their weight at the Fermi level can be too high.", "The remaining notes are on the crystal's structure and ground state.", "r²SCAN+U can choose the wrong magnetic order, or give one to a crystal that really has none."], "caution": "The crystal's structure or ground state is in some doubt; see the notes after the results.", "structure": {"cell": {"a": 10.839, "c": 13.284}, "sites": [["Sr", "3a", 0, 0, 0], ["Sr", "9b", 0.1657, 0.8343, 0.332], ["Sr", "9b", 0.1677, 0.8323, 0.8329], ["Ca", "3a", 0, 0, 0.4955], ["Co", "3a", 0, 0, 0.2496], ["Fe", "3a", 0, 0, 0.7482], ["Fe", "9b", 0.1661, 0.8339, 0.5821], ["Fe", "9b", 0.1671, 0.8329, 0.0826], ["O", "9b", 0.0842, 0.9158, 0.1656], ["O", "9b", 0.0827, 0.9173, 0.6643], ["O", "9b", 0.2497, 0.7503, 0.4987], ["O", "9b", 0.2506, 0.7494, 1.0018], ["O", "18c", 0.0008, 0.2478, 0.4996], ["O", "18c", 0.083, 0.4156, 0.6652]], "relaxed_in": "r²SCAN+U (U = 2.3 eV on Co and 2.5 eV on Fe)", "starting_structure": "a calculated one from the Materials Project"}, "values": {"filled_shells": {"Co 3d": {"electrons_per_atom": 6.9, "centre_eV": -3.7, "lower_mark_eV": -5.8, "upper_mark_eV": -0.7}, "Fe 3d": {"electrons_per_atom": 5.6, "centre_eV": -5.97, "lower_mark_eV": -7.4, "upper_mark_eV": -2.3}, "O 2p": {"electrons_per_atom": 5.1, "centre_eV": -2.56, "lower_mark_eV": -5.6, "upper_mark_eV": -0.7}}, "states_at_the_fermi_level_per_eV_per_atom": 0.11, "mean_states_per_eV_per_atom_in_ranges_from_the_fermi_level": {"−1.5 to 0 eV": 0.74, "−0.3 to 0 eV": 0.25, "0 to 0.3 eV": 0.098, "0 to 1.5 eV": 0.12}, "shares_at_the_fermi_level_percent": {"O 2p": 77, "Fe 3d": 15, "Co 3d": 3, "the rest": 5}, "states_at_the_fermi_level_per_eV_per_atom_of_its_element": {"Sr 4d": 0.002, "Ca 3d": 0.002, "Co 3d": 0.13, "Fe 3d": 0.099, "O 2p": 0.14}}, "ground_state": {"method": "r²SCAN+U", "program": "our DFT code", "energy_above_hull_meV_per_atom": 21, "magnetic_order": "ferromagnetic"}, "notes_on_the_results": {"notes": ["Within 1.5 eV of the Fermi level the density of states, per eV and atom and averaged over about 0.1 eV, is highest (1.20) at −1.30 eV. It stays above half of that from −2.68 to −0.48 eV, which reaches beyond those 1.5 eV. Within 1.5 eV of the Fermi level it is lowest (0.080) at +0.65 eV.", "The remaining notes are on the crystal's structure and ground state.", "The Co and Fe ions lie on a symmetry axis and, by a rough count from the net moment, may have their d level partly filled, and no run started from a Jahn–Teller distortion that alternates from ion to ion. So r²SCAN+U could have missed a gap that needs such a distortion, or an order of the orbitals or charges.", "The electrons with a U may settle in several states, and this is the lowest that a search found in this cell.", "The crystal comes out as a metal with its U, which suits insulators: a U favours moments, and an order of charges or orbitals that would open a gap can be missed."]}, "run_times": {"this_property": ["Our DFT code, r²SCAN+U single point with density of states, 2 runs (40 atoms, 5×5×5 k-mesh, 9×9×9 k-mesh for the density of states, spin-polarised): 9.8 to 18 min each on 16 vCPUs (Intel Xeon).", "Of these, the runs added for the analysis of the shells (methods run: r²SCAN+U) used 2.6 vCPU-hours.", "Of these, the runs added for the analysis of the Fermi level (methods run: r²SCAN+U) used 4.8 vCPU-hours.", "A calculation may also rest on runs that weren't added for it."]}}